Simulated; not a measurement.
{"material": "amorphous SiO₂/largely crystalline HfO₂ with an oxide layer of 50% Ho and 50% Tl", "family": "dipole layers between amorphous silica and largely crystalline hafnia", "design": {"dopant": "Ho", "codopant": "Tl", "share": 50}, "added_cations_1e14_per_cm2": {"Ho": 3.63, "Tl": 3.63}, "method": "Learned potentials made this structure. NEP89 quenched the two films, and PET-MAD relaxed them, and then, with every mass set to 25 u, melted the middle of the stack at 5000 K, held it at 3200 K for 4.5 ps, cooled it to 1400 K in 9 ps and then to 100 K, and relaxed it. r²SCAN in our DFT code at 500 eV (PAW, Γ point, dipole correction) then relaxed it for up to 12 steps, towards 0.12 eV/Å. Atoms tagged 0 stayed where the potentials put them, and those tagged 2 moved as one body. The undoped stacks' and crystalline oxides' values were calculated beforehand in our DFT code, with the same PAW files. A threshold shift is the vacuum step of a blank, which is the same stack with a layer of HfO₂, less this stack's. The learned potential is poor for open 4f shells, so it melted Y in place of Ho, and only the DFT relaxation tells the two apart. There Ho is trivalent, with its 4f electrons held in the core, so their levels are left out of the gap.", "check_against_measurements": "This method missed its check: for six elements, differences between mean shifts were 0.32 V off, where 0.25 was allowed and predicting no change gives 0.44. That supports a large change's direction, and not its size. The other quantities are unchecked. No measured shift was compared for Ho. No measured shift was compared for Tl.", "limits": "There is no silicon channel, gate metal or fixed charge, and the layer was put at the interface by hand. The potentials have no explicit long-range electrostatics. PET-MAD's energies favour large dipoles more than r²SCAN's do, so it probably exaggerates differences between layers. The slab's free faces can set its gap. The melt's height is fixed by an assumed volume for each oxide, which the added thickness mostly repeats.", "note": "This is one small glass. Its step scatters from glass to glass by 0.6 to 1.2 V, depending on the layer, so only the mean of many is a prediction. A state's shares are as our DFT code divides it among the atoms, and another division would give other shares.", "caution": "Some of these results are doubtful; see the notes after them.", "zero_of_the_shifts": "The blank only adds HfO₂ to HfO₂, which should shift nothing, yet its vacuum step lies 0.26 ± 0.05 V from that of the stack with no layer, for an unknown cause. So the zero of these shifts is unsure by about that much, and those from the blank were mostly more negative than the measured ones.", "threshold_shift_of_all_cells_V": {"mean": -0.807, "standard_error": 0.076, "cells": 126, "mean_from_the_stack_with_no_layer": -0.536}, "r2SCAN": {"vacuum_step_hafnia_less_silica_eV": -0.874, "slab_gap_eV": 4.141, "highest_filled_state_shares": {"Si": 0.01, "O": 0.68, "Hf": 0.04, "Tl": 0.27, "Ho": 0.0}, "lowest_empty_state_shares": {"Si": 0.01, "O": 0.36, "Hf": 0.07, "Tl": 0.53, "Ho": 0.03}, "threshold_shift_V": -0.545, "largest_force_left_eV_per_angstrom": 0.118, "dopants": {"Ho": {"effective_coordination_number": 5.11, "oxygen_bond_angstrom": 2.257, "share_of_its_oxygens_on_Si": 0.5, "share_of_its_oxygens_on_Hf": 0.5}, "Tl": {"effective_coordination_number": 4.39, "oxygen_bond_angstrom": 2.741, "share_of_its_oxygens_on_Si": 0.81, "share_of_its_oxygens_on_Hf": 0.29}}, "Si_O_Si_bridges": 42, "oxygens_on_one_Si": 12, "O_O_bonds": 0}, "structure_from_the_learned_potentials": {"cell_angstrom": [10.5, 10.5, 29.0], "elements": "Si O O Si Si Si Si O O Si Si O Si O O O O O O Si O O Si O O O O Si O Si O Si O O O O O O Si O O O Si O Si O Si Si O Si O Si Si O O Si O O O O O O O Si O Si O O O O O O O O O Hf Hf Hf O O O Hf O Hf O Hf O Hf Hf Hf O O O Hf O O Hf Hf O O Hf Hf O O O Hf O O Hf O O Hf O O O O O Hf Hf O O Hf O O Hf O O Hf Hf O O O O O O O O O O O Hf O O O O O O Tl Ho Tl O Ho Ho O Tl O Ho O O Tl", "tags": "0001100000110101011101100110010111110111010011111000110111100100101010101212122222122221221121121121212111221112112121221122122221112112112111221111111111111111", "positions_angstrom": [[0.76, 0.581, 5.821], [4.452, 4.374, 7.987], [8.65, 3.185, 6.71], [6.462, 2.405, 12.569], [9.752, 4.923, 10.428], [4.683, 7.5, 6.52], [5.706, 1.906, 5.913], [0.191, 9.733, 6.527], [2.17, 0.05, 5.168], [8.631, 1.666, 6.121], [6.15, 7.505, 10.536], [4.625, 7.894, 10.223], [9.533, 9.768, 7.67], [1.082, 6.496, 12.558], [4.379, 6.017, 5.907], [10.467, 3.928, 11.476], [1.183, 1.844, 6.746], [1.479, 0.495, 10.876], [8.476, 5.557, 11.215], [0.992, 0.934, 14.708], [5.341, 3.475, 5.648], [5.519, 10.296, 9.522], [3.667, 3.533, 12.102], [3.704, 10.429, 7.423], [3.813, 7.754, 7.876], [4.022, 10.413, 11.784], [0.011, 6.302, 10.057], [9.352, 4.511, 7.313], [2.787, 3.875, 6.01], [2.924, 6.769, 16.3], [4.206, 8.718, 5.53], [7.178, 5.135, 12.059], [10.274, 10.01, 9.092], [4.276, 6.144, 15.664], [1.883, 0.569, 16.046], [7.39, 2.285, 13.855], [7.197, 1.58, 5.37], [6.457, 8.886, 11.423], [3.592, 3.426, 9.08], [6.06, 6.213, 11.503], [8.646, 0.603, 7.363], [3.845, 4.054, 10.558], [1.56, 3.396, 6.957], [2.054, 3.38, 8.502], [3.28, 7.87, 9.371], [2.972, 8.397, 16.272], [1.013, 7.019, 11.067], [2.576, 0.693, 12.07], [2.367, 9.203, 9.295], [7.62, 7.162, 7.669], [9.89, 1.242, 5.127], [4.726, 0.668, 8.453], [5.562, 10.253, 11.164], [2.637, 2.293, 12.063], [8.622, 8.436, 7.666], [1.03, 9.696, 10.047], [7.048, 7.132, 9.222], [3.946, 1.839, 9.299], [6.991, 3.575, 11.567], [9.582, 4.357, 8.91], [0.354, 4.46, 6.678], [0.613, 8.592, 11.131], [4.675, 0.869, 5.193], [4.265, 4.461, 6.362], [9.966, 0.376, 14.831], [3.661, 10.243, 5.798], [2.42, 6.81, 10.225], [8.454, 5.859, 7.084], [2.515, 6.426, 17.902], [5.608, 1.663, 7.53], [7.112, 5.265, 13.652], [6.298, 7.531, 6.782], [5.042, 5.116, 20.165], [6.689, 1.524, 23.87], [5.063, 6.714, 18.179], [5.251, 1.523, 22.344], [1.24, 4.807, 18.463], [0.007, 5.019, 22.34], [6.363, 10.272, 22.058], [9.134, 5.018, 23.809], [3.838, 6.779, 21.865], [0.001, 1.523, 22.342], [6.328, 8.644, 16.336], [5.249, 8.525, 22.35], [3.836, 10.276, 21.862], [7.836, 10.272, 23.442], [9.096, 3.263, 21.857], [3.699, 6.665, 19.685], [7.839, 6.771, 23.443], [7.84, 3.268, 23.44], [4.943, 10.398, 18.134], [2.406, 9.08, 19.026], [3.878, 8.528, 23.822], [9.3, 3.19, 19.716], [7.945, 1.708, 19.585], [9.089, 6.773, 21.858], [3.672, 10.424, 19.791], [9.245, 10.405, 19.676], [1.437, 8.524, 23.87], [7.489, 1.479, 16.716], [2.586, 6.773, 23.447], [6.416, 1.371, 18.377], [6.372, 3.272, 22.049], [10.238, 3.489, 18.021], [0.893, 2.506, 14.394], [3.746, 3.203, 19.632], [1.123, 3.271, 22.049], [6.695, 5.019, 23.87], [1.495, 9.544, 17.26], [2.53, 4.985, 20.042], [7.945, 4.765, 19.638], [2.588, 3.271, 23.444], [7.095, 4.885, 16.617], [4.883, 8.481, 20.15], [1.116, 6.773, 22.056], [2.633, 1.549, 19.623], [1.114, 10.274, 22.056], [6.05, 8.557, 18.275], [2.584, 10.274, 23.446], [9.13, 8.523, 23.813], [8.493, 7.561, 15.413], [10.116, 6.578, 15.955], [3.879, 1.524, 23.819], [3.845, 3.27, 21.861], [6.387, 5.139, 18.495], [6.364, 6.774, 22.059], [1.443, 5.02, 23.87], [0.0, 8.524, 22.342], [5.256, 5.02, 22.346], [1.629, 6.107, 15.505], [2.728, 3.622, 17.908], [10.191, 6.278, 17.942], [9.086, 10.274, 21.856], [9.929, 8.484, 20.154], [5.486, 3.24, 18.316], [6.69, 8.522, 23.873], [5.134, 1.511, 20.223], [10.17, 10.309, 17.937], [1.437, 1.526, 23.871], [9.741, 4.843, 14.994], [9.16, 6.643, 19.682], [10.365, 1.507, 20.275], [3.883, 5.022, 23.815], [9.13, 1.518, 23.815], [10.425, 5.011, 20.211], [3.072, 4.649, 13.064], [7.532, 9.887, 18.658], [3.519, 7.068, 13.125], [8.747, 9.735, 16.213], [4.528, 10.15, 15.232], [1.915, 0.217, 13.473], [8.28, 3.263, 15.548], [0.867, 4.484, 13.48], [7.482, 7.116, 18.743], [3.893, 3.354, 15.745], [6.427, 0.977, 11.762], [6.518, 6.563, 15.305], [4.942, 2.865, 12.861], [0.228, 8.491, 16.218], [9.545, 1.523, 11.94]]}, "structure_after_r2SCAN": {"cell_angstrom": [10.5, 10.5, 29.0], "elements": "Si O O Si Si Si Si O O Si Si O Si O O O O O O Si O O Si O O O O Si O Si O Si O O O O O O Si O O O Si O Si O Si Si O Si O Si Si O O Si O O O O O O O Si O Si O O O O O O O O O Hf Hf Hf O O O Hf O Hf O Hf O Hf Hf Hf O O O Hf O O Hf Hf O O Hf Hf O O O Hf O O Hf O O Hf O O O O O Hf Hf O O Hf O O Hf O O Hf Hf O O O O O O O O O O O Hf O O O O O O Tl Ho Tl O Ho Ho O Tl O Ho O O Tl", "tags": "0001100000110101011101100110010111110111010011111000110111100100101010101212122222122221221121121121212111221112112121221122122221112112112111221111111111111111", "positions_angstrom": [[0.76, 0.581, 5.821], [4.452, 4.374, 7.987], [8.65, 3.185, 6.71], [6.667, 2.383, 12.451], [9.832, 4.92, 10.406], [4.683, 7.5, 6.52], [5.706, 1.906, 5.913], [0.191, 9.733, 6.527], [2.17, 0.05, 5.168], [8.631, 1.666, 6.121], [6.191, 7.502, 10.502], [4.692, 7.965, 10.184], [9.533, 9.768, 7.67], [1.168, 6.344, 12.595], [4.379, 6.017, 5.907], [10.519, 3.859, 11.405], [1.183, 1.844, 6.746], [1.582, 0.462, 10.782], [8.575, 5.612, 11.165], [1.06, 0.695, 14.575], [5.341, 3.475, 5.648], [5.59, 10.305, 9.468], [3.82, 3.459, 12.078], [3.704, 10.429, 7.423], [3.813, 7.754, 7.876], [4.141, 10.425, 11.715], [0.187, 6.238, 10.055], [9.352, 4.511, 7.313], [2.787, 3.875, 6.01], [3.349, 6.435, 16.259], [4.206, 8.718, 5.53], [7.252, 5.129, 11.93], [10.27, 9.95, 9.113], [4.674, 5.834, 15.561], [2.048, 0.391, 15.846], [7.669, 2.257, 13.684], [7.197, 1.58, 5.37], [6.559, 8.87, 11.372], [3.6, 3.414, 9.068], [6.086, 6.158, 11.381], [8.646, 0.603, 7.363], [3.897, 4.018, 10.543], [1.56, 3.396, 6.957], [2.054, 3.38, 8.502], [3.32, 7.845, 9.384], [3.335, 8.059, 16.113], [1.128, 6.954, 11.136], [2.675, 0.644, 11.984], [2.337, 9.115, 9.248], [7.62, 7.162, 7.669], [9.89, 1.242, 5.127], [4.726, 0.668, 8.453], [5.677, 10.243, 11.104], [2.721, 2.255, 12.097], [8.622, 8.436, 7.666], [1.047, 9.627, 10.05], [7.082, 7.112, 9.204], [3.936, 1.822, 9.297], [7.115, 3.566, 11.421], [9.582, 4.357, 8.91], [0.354, 4.46, 6.678], [0.696, 8.531, 11.174], [4.675, 0.869, 5.193], [4.265, 4.461, 6.362], [10.083, 0.052, 14.742], [3.661, 10.243, 5.798], [2.558, 6.784, 10.321], [8.454, 5.859, 7.084], [3.092, 6.13, 17.894], [5.608, 1.663, 7.53], [7.17, 5.246, 13.502], [6.298, 7.531, 6.782], [5.677, 4.611, 20.06], [7.299, 1.043, 23.742], [5.689, 6.173, 18.022], [5.861, 1.042, 22.217], [1.822, 4.42, 18.304], [0.617, 4.537, 22.212], [6.974, 9.79, 21.93], [9.744, 4.536, 23.681], [4.448, 6.297, 21.737], [0.611, 1.041, 22.214], [6.7, 8.25, 16.264], [5.859, 8.043, 22.222], [4.446, 9.795, 21.734], [8.447, 9.79, 23.315], [9.706, 2.781, 21.729], [4.352, 6.112, 19.584], [8.449, 6.289, 23.315], [8.45, 2.786, 23.313], [5.453, 9.959, 18.023], [2.761, 8.976, 18.768], [4.488, 8.047, 23.694], [9.943, 2.718, 19.578], [8.548, 1.279, 19.389], [9.7, 6.291, 21.73], [4.164, 10.011, 19.652], [9.783, 9.946, 19.556], [2.047, 8.042, 23.742], [7.941, 1.002, 16.548], [3.197, 6.291, 23.319], [6.956, 0.908, 18.263], [6.982, 2.79, 21.921], [10.859, 3.06, 17.874], [0.672, 2.257, 14.313], [4.338, 2.769, 19.506], [1.733, 2.789, 21.922], [7.305, 4.538, 23.742], [1.868, 9.287, 17.001], [3.122, 4.51, 19.921], [8.579, 4.291, 19.52], [3.198, 2.789, 23.316], [7.681, 4.355, 16.51], [5.34, 8.002, 19.974], [1.726, 6.291, 21.929], [3.196, 1.188, 19.564], [1.724, 9.792, 21.928], [6.56, 8.096, 18.206], [3.194, 9.792, 23.318], [9.74, 8.041, 23.685], [8.832, 7.175, 15.468], [10.504, 6.225, 15.883], [4.49, 1.042, 23.691], [4.455, 2.788, 21.733], [7.029, 4.628, 18.37], [6.974, 6.292, 21.931], [2.053, 4.539, 23.742], [0.611, 8.042, 22.214], [5.866, 4.539, 22.218], [2.029, 5.672, 15.627], [3.339, 3.257, 17.764], [10.726, 5.865, 17.844], [9.696, 9.792, 21.728], [10.493, 8.029, 20.024], [6.06, 2.779, 18.195], [7.3, 8.04, 23.745], [5.717, 1.04, 20.099], [10.558, 9.918, 17.763], [2.047, 1.045, 23.743], [10.04, 4.602, 14.815], [9.728, 6.185, 19.574], [10.949, 1.012, 20.141], [4.493, 4.54, 23.687], [9.74, 1.036, 23.688], [11.049, 4.55, 20.075], [3.25, 4.548, 13.078], [8.03, 9.433, 18.562], [3.757, 6.939, 13.148], [9.074, 9.308, 16.158], [5.059, 9.804, 15.234], [1.974, 0.088, 13.32], [8.977, 2.664, 15.353], [1.063, 4.237, 13.319], [8.04, 6.678, 18.672], [4.535, 3.115, 15.648], [6.597, 0.952, 11.648], [6.931, 6.114, 15.391], [5.124, 2.772, 12.75], [0.614, 8.152, 16.006], [9.609, 1.464, 11.617]]}, "notes_on_the_results": {"known_limit": "Where our DFT code holds a lanthanide's 4f shell in the core, it uses pslibrary's PAW files with an added f projector. That projector was set by agreement with VASP, so a repeat in VASP isn't wholly independent. "}, "run_times": ["melt and quench of 2 cells with the learned potential PET-MAD, 64 runs (160 atoms): 2,707 to 10,926 s each on 4 vCPUs (AMD EPYC, Intel Xeon).", "r²SCAN relaxation in our DFT code, 126 runs (160 atoms): 123 to 1,698 s each on 16 vCPUs (AMD EPYC, Intel Xeon).", "HSE06 single point in our DFT code, 4 runs (160 atoms): 469 to 783 s each on 16 vCPUs (AMD EPYC, Intel Xeon)."]}